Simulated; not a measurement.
{"formula": "SrTa2O3(PO4)2", "space_group": "R-3m", "property": "Bader charges", "method": {"name": "r²SCAN, with Bader's analysis of the density", "program": "our DFT code", "known_error": "In our tests on over 100 crystals, our DFT code's and VASP's mean charges of an element differed by 0.01 e in the median, and by about 0.3 e at most, in perchlorates, where our DFT code's match a calculation with all the electrons."}, "notes": ["Sites are numbered by element in the order of the structure's list, and are given only where an element's atoms differ by 0.05 e or more.", "A Bader charge is not an oxidation state: in a salt it's usually smaller, and in an alloy it also counts how the atoms share the space.", "Our own script averages the atoms' charges, and gives any maximum of the density on a bond between two like atoms of a non-metal or metalloid to those atoms.", "The values leave out spin–orbit coupling.", "The remaining notes are on the crystal's structure and ground state.", "In a wide-gap oxide of Ti, V, Nb, Ta, Mo or W, the gap in r²SCAN is typically 0 to 15% below the measured edge of absorption, by our tests."], "structure": {"cell": {"a": 5.268, "c": 27.808}, "sites": [["Sr", "3a", 0, 0, 0], ["Ta", "6c", 0, 0, 0.1272], ["P", "6c", 0, 0, 0.3937], ["O", "6c", 0, 0, 0.3398], ["O", "9d", 0.5, 0, 0.5], ["O", "18h", 0.1594, 0.8406, 0.5866]], "relaxed_in": "r²SCAN", "starting_structure": "a calculated one, made by putting other elements into a structure from the Materials Project or the Crystallography Open Database and relaxing it with the learned potential PET-OMat"}, "values": {"mean_charges_e": {"Sr": 1.73, "Ta": 3.12, "P": 3.89, "O": -1.43}, "charges_of_unlike_sites_e": {"O1": -1.57, "O2": -1.16, "O3": -1.52}, "mean_basin_volumes_Å3": {"Sr": 17.7, "Ta": 9.0, "P": 2.8, "O": 16.0}}, "ground_state": {"method": "r²SCAN", "program": "our DFT code", "energy_above_hull_meV_per_atom": 32, "magnetic_order": "none"}, "notes_on_the_results": {"notes": ["The basins leave out 2% of the cell, where the density is under 0.001 electrons per bohr³."]}, "run_times": {"this_property": ["Our DFT code, r²SCAN single point with Bader charges (16 atoms, 196 k-points): 28 s on 4 vCPUs (AMD EPYC)."]}}